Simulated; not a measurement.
{"formula": "BaFe2(P2O7)F2", "space_group": "Pmmn", "property": "band gap", "method": {"name": "HSE06, without phonons or spin–orbit coupling", "program": "dft", "known_error": "In our tests on 44 magnetic insulators of 3d metals, HSE06 missed the measured gap, mostly an edge of absorption, by 0.7 eV on average, and was usually too wide."}, "notes": ["Whether the gap is direct is judged in the zone of the magnetic cell, which is twice as large as the crystal's primitive cell and folds its bands.", "Excitations within a partly filled d shell can absorb light far below this gap.", "The remaining notes are on the crystal's structure and ground state.", "r²SCAN+U can choose the wrong magnetic order, or give one to a crystal that really has none."], "structure": {"origin_choice": 2, "cell": {"a": 6.889, "b": 11.847, "c": 4.596}, "sites": [["Ba", "2a", 0.25, 0.25, 0.3911], ["Fe", "4c", 0, 0, 0], ["P", "4e", 0.25, 0.6257, 0.5134], ["O", "2b", 0.25, 0.75, 0.3705], ["O", "4e", 0.25, 0.5476, 0.252], ["O", "8g", 0.0657, 0.6166, 0.6924], ["F", "4e", 0.25, 0.1135, 0.8688]], "relaxed_in": "r²SCAN+U (U = 2.5 eV on Fe)", "starting_structure": "a measured one from the Crystallography Open Database"}, "values": {"band_gap_eV": 4.14, "gap_type": "direct", "least_direct_gap_eV": 4.14, "sizes_of_the_largest_moments_within_atomic_spheres_μB": {"Fe": 3.46}}, "ground_state": {"method": "r²SCAN+U", "program": "dft", "energy_above_hull_meV_per_atom": 0, "band_gap_eV": 3.49, "magnetic_order": "antiferromagnetic"}, "run_times": {"this_property": ["HSE06 single point (56 atoms, 8 k-points, spin-polarised): 9.5 min on 32 vCPUs (Intel Xeon)."]}}